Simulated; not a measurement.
{"formula": "Rb4RaCl6", "space_group": "Cmcm", "property": "relaxed structure and formation energy", "method": {"name": "r²SCAN+rVV10", "program": "dft", "known_error": "On compounds with a large volume per atom in our tests, it missed measured formation enthalpies by 0.06 eV per atom and volumes by 1.7% on average."}, "notes": ["A learned potential took the relaxation's first steps, and DFT finished it. No distortion of lower symmetry was looked for, except any that an order of spins or orbitals brings, so the crystal may be unstable against one.", "The values with spin–orbit coupling rest on a further run, with no atom moved. All the others leave it out.", "The hull is built from a list of measured and predicted phases of these elements, in the same method. Most of those were relaxed by a learned potential and then loosely by DFT, which in a few left the potential's cell as it was.", "A label such as Rb1 counts that element's sites, in the structure's order.", "The formation energy is relative to bcc Rb, bcc Ra and Cl₂ molecules.", "Our list of phases has no other structure of this formula, so none was compared.", "Nearly all the compounds of Ra from which the hull is built are copies of like elements' compounds, so a missing competing phase is likelier than usual.", "Radium has no stable isotope, so this crystal is radioactive.", "The gap of a halide in r²SCAN+rVV10 is typically 25 to 35% too narrow, by our tests."], "values": {"formation_energy_eV_per_atom": -2.426, "energy_above_hull_meV_per_atom": 45, "cohesive_energy_eV_per_atom": 3.6, "band_gap_eV": 5.3, "gap_is_direct": true, "least_direct_gap_eV": 5.3, "density_g_per_cm3": 3.37, "volume_Å3_per_atom": 34.93, "magnetic_order": "none", "formation_energy_with_spin_orbit_eV_per_atom": -2.425, "band_gap_with_spin_orbit_eV": 5.28, "least_direct_gap_with_spin_orbit_eV": 5.28, "dimensions_of_bonding": 3, "is_polar": false, "nearest_neighbours_Å": {"Ra–Cl": 3.11, "Rb–Cl": 3.11}, "neighbours": {"Rb1 and Rb2": "6 Cl at 3.11 to 3.37 Å [RbCl₆ octahedron, angles 79 to 99°]", "Ra": "8 Cl (2 at 3.11, 4 at 3.28 and 2 at 3.69 Å)", "Cl1": "6 Rb (2 at 3.22 and 4 at 3.27 Å)", "Cl2": "2 Ra at 3.11 Å and 2 Rb at 3.11 Å", "Cl3": "5 Rb (2 at 3.24, 2 at 3.27 and 1 at 3.37 Å) and 1 Ra at 3.69 Å", "Cl4": "3 Rb (1 at 3.17 and 2 at 3.30 Å) and 2 Ra at 3.28 Å"}, "lowest_mixture_of_other_formulas": [{"formula": "Rb2RaCl4", "space_group": "I-42d", "share_of_atoms": 0.636, "formation_energy_eV_per_atom": -2.581, "structure_is_by_analogy": true}, {"formula": "RbCl", "space_group": "Pm-3m", "share_of_atoms": 0.364, "formation_energy_eV_per_atom": -2.282, "structure_is_from": "the Materials Project"}], "energy_above_that_mixture_meV_per_atom": 45}, "structure": {"cell": {"a": 4.527, "b": 15.322, "c": 22.156}, "sites": [["Rb", "8f", 0, 0.0868, 0.1326], ["Rb", "8f", 0, 0.3571, 0.039], ["Ra", "4c", 0, 0.8368, 0.25], ["Cl", "4a", 0, 0, 0], ["Cl", "4c", 0, 0.1979, 0.25], ["Cl", "8f", 0, 0.2664, 0.5996], ["Cl", "8f", 0, 0.4396, 0.1701]], "relaxed_in": "r²SCAN+rVV10", "before_relaxation": {"source": "a guess, made by putting other elements into another crystal's structure, with its cell estimated from like compounds, by learned potentials and a fit to DFT's volumes", "space_group": "Cmcm", "cell": {"a": 4.487, "b": 15.612, "c": 22.536}, "sites": [["Rb", "8f", 0, 0.0877, 0.1312], ["Rb", "8f", 0, 0.3572, 0.0393], ["Ra", "4c", 0, 0.837, 0.25], ["Cl", "4a", 0, 0, 0], ["Cl", "4c", 0, 0.1982, 0.25], ["Cl", "8f", 0, 0.2685, 0.5971], ["Cl", "8f", 0, 0.4375, 0.1706]]}}, "notes_on_the_results": {"notes": ["Through its 8 Cl, Ra shares faces with 2 Ra. That count leaves out Rb.", "The RbCl in the mixture lies 5 meV per atom below its usual form, which is in space group Fm-3m (COD 9009736).", "The relaxed crystal is itself among the listed phases, one built by analogy with a form of Rb₄BaCl₆.", "No moments survive from a start with parallel spins.", "The band gap is direct, at Γ."]}, "run_times": {"relaxation_and_ground_state": ["The learned potential PET-MAD, first guess at the structure, which DFT may not use (22 atoms): 17 s on 4 vCPUs (AMD EPYC).", "r²SCAN+rVV10 single point, 2 runs (22 atoms): 28 s (54 k-points) and 54 s (15 k-points, spin-polarised) on 16 vCPUs (Intel Xeon).", "r²SCAN+rVV10 single point (22 atoms, 12 k-points): 77 s on 4 vCPUs (Intel Xeon).", "r²SCAN+rVV10 relaxation (22 atoms, 15 k-points, 10 steps): 3.7 min on 16 vCPUs (Intel Xeon).", "r²SCAN+rVV10 single point with band energies (22 atoms, 15 k-points, bands at 28 k-points): 29 s on 16 vCPUs (Intel Xeon).", "r²SCAN+rVV10 single point with band energies (22 atoms, 15 k-points, bands at 4 k-points): 66 s on 4 vCPUs (Intel Xeon).", "r²SCAN+rVV10+SOC single point with band energies (22 atoms, 12 k-points, bands at 9 k-points): 2.8 min on 16 vCPUs (Intel Xeon).", "Together these used 2.4 vCPU-hours."]}}